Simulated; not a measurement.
{"formula": "ZrTi5", "space_group": "C2/c", "property": "magnetic ground state among collinear orders", "method": {"name": "r²SCAN", "program": "dft", "known_error": "On metals with no moment on V to Ni or in an f shell in our tests, it told rightly whether a magnet has a net moment or is an antiferromagnet in 4 of 7, gave moments to 7 of 18 that have no magnetic order, and made weak magnets' moments several times too large. Its competing phases and elements may have used any of our builds. Put on one zero, their energies agreed within 0.13 meV per atom in nine of ten, but about one magnetic run in fifty ended in another state."}, "notes": ["The moments are spins alone, and a site's is that within a sphere whose radius is about 0.4 of its atom's shortest bond.", "A label such as Ti1 counts that element's sites, in the structure's order."], "caution": "Some of these results are doubtful; see the notes after them.", "values": {"magnetic_order": "ferrimagnetic", "kind_of_order_is_decided_in_this_method": false, "net_moment_μB_per_formula_unit": 0.42, "magnetisation_T": 0.045, "site_moments_μB": {"Zr": 0.1, "Ti1": 0.48, "Ti2": -0.54, "Ti3": 0.45}, "spin_polarisation_at_fermi_level_percent": -20, "list_of_orders": [{"order": "the ground state's order (spins opposed in none of the Ti1–Ti3 pairs at 2.64 Å and all of the Ti2–Ti3 pairs at 2.96 Å)", "energy_meV_per_magnetic_atom": -2.2}, {"order": "spins opposed in all of the Ti1–Ti3 pairs at 2.64 Å (0.4 μB on only 3/5 of the Ti)", "energy_meV_per_magnetic_atom": -1.3}, {"order": "no moments", "energy_meV_per_magnetic_atom": 0}]}, "structure": {"cell": {"a": 7.397, "b": 8.142, "c": 7.373, "beta": 100.89}, "sites": [["Zr", "4e", 0, 0.0836, 0.25], ["Ti", "4e", 0, 0.423, 0.25], ["Ti", "8f", 0.1244, 0.2522, 0.6261], ["Ti", "8f", 0.2391, 0.4136, 1.0018]], "relaxed_in": "r²SCAN", "starting_structure": "a calculated one from the Open Quantum Materials Database"}, "ground_state": {"method": "r²SCAN", "program": "dft", "energy_above_hull_meV_per_atom": 28}, "notes_on_the_results": {"notes": ["By their coarse meshes of k-points, the list's energies can be several meV off.", "The polarisation is averaged over about 0.1 eV, and is negative since it favours the minority spin.", "The magnetic order is undecided, since the lowest states are too close to rank with confidence. One of them has opposed spins and no net moment, and the values are for another. Spins are parallel out to 2.87 Å, and opposed in all of the Ti2–Ti3 pairs at 2.98 Å and in all of the Ti1–Ti2 pairs at 3.00 Å. DFT often gives a metal weak moments that the real one lacks, so this one's may not be real.", "This is the lowest state found from 12 collinear starts. The list's distances and energies, per Ti, are from rougher runs with fewer k-points, on the structure relaxed from parallel spins. With the two compared states relaxed and with the full k-points, this state lies 6.0 meV per Ti below the state without moments."]}}